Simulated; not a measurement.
{"formula": "La6Mg22Al", "space_group": "Fm-3m", "property": "plasma frequency and Fermi velocity", "method": {"name": "r²SCAN", "program": "The DFT code and BoltzTraP2 26.3.1", "known_error": "In our tests on 28 metals, its plasma frequencies missed the measured ones by 13% in the median and were mostly too high, most of all in the magnets Fe and FeSn, at 1.7 and 2.6 times the measured."}, "notes": ["BoltzTraP2 interpolated the bands from 3654 irreducible k-points. The sums over the Fermi surface are at 300 K, without spin–orbit coupling. The plasma frequency is Drude's, unscreened. All electrons are taken to have one mean free path λ, which isn't calculated. Correlations that make electrons heavier are left out."], "structure": {"cell": {"a": 14.513}, "sites": [["La", "24e", 0.3001, 0, 0], ["Mg", "24d", 0, 0.25, 0.25], ["Mg", "32f", 0.1193, 0.1193, 0.1193], ["Mg", "32f", 0.3275, 0.3275, 0.3275], ["Al", "4a", 0, 0, 0]], "relaxed_in": "r²SCAN", "starting_structure": "a calculated one from the Materials Project"}, "values": {"plasma_frequency_eV": 2.02, "rms_fermi_velocity_1e5_m_per_s": 2.24, "resistivity_times_mean_free_path_1e-16_ohm_m2": 31.2}, "ground_state": {"method": "r²SCAN", "program": "dft", "energy_above_hull_meV_per_atom": 49, "magnetic_order": "none"}, "notes_on_the_results": {"notes": ["On their own k-mesh, these sums have 0.82 states per eV and atom at the Fermi level."]}, "run_times": {"this_property": ["r²SCAN single point with band energies, 19 runs (29 atoms, 4×4×4 k-mesh): from 12 s (bands at 10 k-points) to 4.0 min (bands at 913 k-points) on 16 vCPUs (AMD EPYC), summing to 36 min.", "BoltzTraP2, band interpolation and Boltzmann transport, 7 runs (29 atoms): from 3 s (13 bands, 10 irreducible k-points) to 34 s (14 bands, 1,330 irreducible k-points) on 4 vCPUs, summing to 62 s.", "BoltzTraP2, band interpolation and Boltzmann transport (29 atoms, 14 bands, 3,654 irreducible k-points): 2.7 min on 32 vCPUs (AMD EPYC).", "Together these used 11 vCPU-hours."]}}